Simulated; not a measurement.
{"formula": "In3PO4", "space_group": "P6_3", "property": "large polarons", "method": {"name": "r²SCAN, by Fröhlich's model and Feynman's solution of it, from the band masses, the Born charges and the vibrations at Γ", "program": "dft", "known_error": "In our tests on six simple semiconductors and halides, the electrons' coupling lay within 20% of the value that follows from measurements in five (listed by Devreese, arXiv:cond-mat/0004497) and was half of it in CuCl (whose measured phonon we took from memory), and holes, edges of d or f bands and compounds of Pb, Bi or Po weren't tested."}, "notes": ["Spin–orbit coupling is left out. Where an edge is made of the levels of In, other than s levels, it can change that carrier's mass severalfold, and the other values change with the mass.", "Masses are in electron masses, at the polar phonons' energy from each band edge, and α is the Fröhlich coupling. The model leaves out short-range forces, which can trap a carrier whatever its α.", "Here k is in the reciprocal vectors of the cell that is given.", "The remaining notes are on the crystal's structure and ground state.", "The gap of an oxide of Zn, Cd, In or tetravalent Sn in r²SCAN is often half the real one."], "caution": "Some of these results are doubtful; see the notes after them.", "structure": {"cell": {"a": 8.324, "c": 4.835}, "sites": [["In", "6c", 0.0871, 0.351, 0], ["P", "2b", "1/3", "2/3", 0.5107], ["O", "2b", "1/3", "2/3", 0.1896], ["O", "6c", 0.1319, 0.5513, 0.6177]], "relaxed_in": "r²SCAN", "starting_structure": "a calculated one, made by putting other elements into a structure from the Materials Project or the Crystallography Open Database and relaxing it with the learned potential PET-OMat"}, "values": {"electron_frohlich_coupling": 1.46, "electron_polaron_binding_meV": 52, "electron_polaron_mass_m_e": 0.62, "hole_frohlich_coupling": null, "hole_polaron_binding_meV": null, "hole_polaron_mass_m_e": null, "mean_longitudinal_polar_phonon_meV": 35}, "ground_state": {"method": "r²SCAN", "program": "dft", "energy_above_hull_meV_per_atom": 51, "magnetic_order": "none"}, "notes_on_the_results": {"notes": ["ε∞ is 6.75 and ε₀ is 19.6, and 1/ε∞ − 1/ε₀, as a mean over directions, is 0.0988. The longitudinal polar modes that screen most lie between 20 and 124 meV. One mean stands for them only roughly.", "Electrons, at a point near k = (0.49, 0, 0.37): the conductivity mass is 0.47, and α uses ⟨√m⟩² = 0.48. Summed over the polar modes, α is 1.46, and with a mean phonon of 35 meV the length √(ħ/2mω) is 15.0 Å. The polaron is bound by 51.9 meV, and its mass is 0.62.", "Holes, at a point near k = (0.29, 0.19, 0): the conductivity mass is 0.56, and α uses ⟨√m⟩² = 1.2. Summed over the polar modes, α is 2.45, and with a mean phonon of 36 meV the length √(ħ/2mω) is 9.3 Å. The polaron is bound by 90.5 meV, and its mass is 1.5. With the band's anisotropy, the coupling adds to the polaron's mass, to first order, as α = 4.56 would in a round band. By direction and band, the masses run from about 0.20 to 51 or more, so one mass stands for them only roughly. The conductivity mass and the polaron's mass are unsure, since they depend on how the band is interpolated and averaged between the calculated directions. The band is no ellipsoid, and by a rough estimate its warping could change the polaron's mass by a tenth to a fifth. None of these numbers for the holes counts as a value, since in some directions their band turns back short of the energy at which its mass is fitted, so that the fitted masses jump from one direction to the next.", "Each band within 0.12 eV of an edge is calculated out to 0.4 Å⁻¹ from it, and interpolated smoothly between the calculated directions. The conductivity mass is from the carriers' mean squared speed in those bands, by Boltzmann's weights. Their kT is set to two fifths of the phonons' energy, so that a parabolic band's current would be carried at that energy.", "For the coupling and the range of masses, a band is taken as a parabola in each direction, which understates α and the polaron's mass where it flattens further out. Where it doesn't reach the phonons' energy, the parabola is fitted where it comes nearest to that, and is rough. In the coupling, a split-off band counts by its Boltzmann factor at 300 K, or is left out if it's over 0.04 eV away and flat in some direction. A polaron's mass is the conductivity mass times the factor that Feynman's whole solution gives for the ellipsoid that best fits its band.", "With so narrow a calculated gap, ε∞ and a light band's mass can be far off, and the polarons' values with them."]}, "run_times": {"this_property": ["r²SCAN DFPT Γ-point phonons, permittivity and Born charges with their ground state (16 atoms, 96 k-points, further k-points of its own for the field's response): 85 s on 16 vCPUs (AMD EPYC).", "r²SCAN single point with band energies, 2 runs (16 atoms, 112 k-points): 17 s (bands at 197 k-points) and 34 s (bands at 393 k-points) on 16 vCPUs (AMD EPYC).", "r²SCAN single point with band energies, 2 runs (16 atoms, 112 k-points, bands at 1 k-point): 13 to 17 s each on 4 vCPUs (AMD EPYC).", "Together these used 38 vCPU-minutes."]}}